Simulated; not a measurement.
{"formula": "PrSF", "space_group": "P4/nmm", "property": "Seebeck coefficient against doping and temperature", "of": {"carriers": "electrons"}, "method": {"name": "Boltzmann equation at a constant relaxation time, on HSE06's bands without spin–orbit coupling, as our own script fitted them to its levels and r²SCAN's", "program": "Our DFT code and BoltzTraP2 26.3.1", "known_error": "In our only tests with gaps over 1 eV in r²SCAN, on three oxides and TiCoSb, whose gaps reach 2.2 eV, it fell short of all 14 measured coefficients, typically by a third. Those tests were with spin–orbit coupling."}, "notes": ["BoltzTraP2 interpolated the bands from 246 k-points that symmetry leaves distinct, and misses further points near the edges by about 3 meV.", "Each mass is that of one parabolic band with as many electrons and the same conductivity or Seebeck coefficient.", "The values without an axis are for grains of all orientations side by side.", "While one sign of carrier conducts, the coefficient depends on how the relaxation time changes with energy, and not on its length. The second set of values has scattering in proportion to the density of states, which in doped crystals missed measurements by more, nearly always falling short, and sometimes had the wrong sign.", "The highest power factor is sought among the dopings of 10¹⁷ to 10²¹ per cm³ that give the coefficient the carriers' own sign, and leave the Fermi level within 0.5 eV of the gap.", "Doping only moves the Fermi level in the static crystal's bands, which is crude at 10²¹ per cm³. Phonon drag and polarons are left out, and whether the crystal can be so doped or so heated isn't calculated.", "The remaining notes are on the crystal's structure and ground state.", "Pr is calculated as trivalent, with its 4f electrons held in the core, so their moment and levels are left out. Its PAW file is pslibrary's, regenerated with an added f projector that was set by agreement with VASP.", "Pr's filled 4f level can really lie above the anions' bands, and narrow the gap greatly.", "The gap in r²SCAN is typically 20 to 30% too narrow, by our tests."], "caution": "Some of these results are doubtful; see the notes after them.", "structure": {"origin_choice": 2, "cell": {"a": 3.988, "c": 6.969}, "sites": [["Pr", "2c", 0.25, 0.25, 0.2285], ["S", "2c", 0.25, 0.25, 0.6495], ["F", "2a", 0.75, 0.25, 0]], "relaxed_in": "r²SCAN", "starting_structure": "a measured one from the Crystallography Open Database"}, "values": {"net_doping_per_cm3": [1e+18, 1e+19, 1e+20, 1e+21], "seebeck_coefficient_microvolt_per_K": {"300 K": [-383, -194, -59, null], "600 K": [-473, -278, -109, null], "900 K": [-526, -329, -148, null]}, "seebeck_coefficient_with_scattering_by_density_of_states_microvolt_per_K": {"300 K": [-335, -153, -38, null], "600 K": [-426, -233, -76, null], "900 K": [-478, -282, -109, null]}, "seebeck_coefficient_by_axis_microvolt_per_K": {"a": {"300 K": [-383, -194, -59, null], "600 K": [-473, -278, -109, null], "900 K": [-526, -330, -149, null]}, "c": {"300 K": [-383, -194, -59, null], "600 K": [-473, -278, -108, null], "900 K": [-524, -328, -146, null]}}, "conductivity_over_relaxation_time_1e18_per_ohm_m_s": {"300 K": [0.074, 0.73, 7.1, null], "600 K": [0.072, 0.72, 7.0, null], "900 K": [0.071, 0.71, 6.9, null]}, "conductivity_over_relaxation_time_by_axis_1e18_per_ohm_m_s": {"a": {"300 K": [0.094, 0.94, 9.1, null], "600 K": [0.093, 0.92, 9.0, null], "900 K": [0.091, 0.91, 8.9, null]}, "c": {"300 K": [0.032, 0.32, 3.1, null], "600 K": [0.031, 0.31, 3.1, null], "900 K": [0.031, 0.31, 3.0, null]}}, "fermi_level_above_the_conduction_band_bottom_eV": {"300 K": [-0.05, 0.02, 0.18, null], "600 K": [-0.15, -0.03, 0.17, null], "900 K": [-0.28, -0.09, 0.15, null]}, "conductivity_mass_in_electron_masses": {"300 K": [0.38, 0.38, 0.4, null], "600 K": [0.39, 0.39, 0.4, null], "900 K": [0.4, 0.4, 0.41, null]}, "seebeck_mass_in_electron_masses": {"300 K": [0.42, 0.42, 0.43, null], "600 K": [0.43, 0.43, 0.43, null], "900 K": [0.43, 0.43, 0.43, null]}, "highest_power_factor_over_relaxation_time_1e10_W_per_m_K2_s": {"300 K": 3.0, "600 K": 8.5, "900 K": 15}, "doping_at_that_power_factor_per_cm3": {"300 K": 2e+19, "600 K": 7e+19, "900 K": 1e+20}, "seebeck_coefficient_at_that_power_factor_microvolt_per_K": {"300 K": -132, "600 K": -133, "900 K": -133}, "gap_of_these_bands_eV": 2.18}, "ground_state": {"method": "r²SCAN", "program": "our DFT code", "energy_above_hull_meV_per_atom": 0, "magnetic_order_without_4f_moments": "none"}, "notes_on_the_results": {"notes": ["The bands are r²SCAN's, corrected by a fit to HSE06's own levels at 80 k-points. Near the edges the fit misses a point that is left out of it by about 11 meV, on average.", "The bands have a gap of 2.18 eV, against a gap of 1.68 eV in r²SCAN. The 4f electrons of Pr are held in the core. That leaves out their moments, which would scatter the carriers, and their levels, which may lie in the gap and trap them.", "Within 0.3 eV of their bottom, the conduction bands have minima at Γ (one valley).", "These bands leave out spin–orbit coupling, which our DFT code can't give with the PAW files that we made to hold 4f in the core. It would change the coefficient wherever it splits or moves a band's edge. In VASP's r²SCAN, the bands have a gap of 1.62 eV with it, and a gap of 1.69 eV without.", "A null Seebeck coefficient at one doping is where the Fermi level would lie over 0.5 eV beyond the gap, which wasn't calculated."]}, "run_times": {"this_property": ["Our DFT code, r²SCAN single point with band energies, 8 runs (6 atoms, 96 k-points): from 5 s (bands at 12 k-points) to 9 s (bands at 50 k-points) on 4 vCPUs (AMD EPYC), summing to 56 s.", "Gaussian-process model of a hybrid's correction to the bands, 4 runs: 1 to 2 s each on 4 vCPUs (AMD EPYC), summing to 6 s.", "Our DFT code, HSE06 single point with band energies, 3 runs (6 atoms, 75 k-points, light settings): from 72 s (bands at 20 k-points) to 2.3 min (bands at 28 k-points) on 16 vCPUs (AMD EPYC), summing to 5.0 min.", "BoltzTraP2, band interpolation and Boltzmann transport (6 atoms, 5 bands, 246 irreducible k-points): 14 s on 4 vCPUs (AMD EPYC).", "BoltzTraP2, band interpolation and search for valleys (6 atoms, 5 bands, 246 irreducible k-points): 13 s on 4 vCPUs (AMD EPYC).", "Together these used 86 vCPU-minutes."]}}